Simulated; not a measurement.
{"series": "Splitting the dimer of AgZ, in the gas", "what_changes": "the ligand Z", "about": "These values are gathered from the members' own records, and the series may have further members that aren't given here. A pair of members is compared in the methods that have both. The methods disagree on it if two put it in opposite orders, each by more than any stated margin, and it's otherwise too close to tell if one is within that margin. Signs are counted likewise. A percentage is null where the mean size is within the margin. Agreement between methods doesn't show that they're right.", "quantities": [{"quantity": "the reaction's enthalpy at 298 K, in kJ/mol", "methods_and_checks": ["Single points, in Gaussian bases, on PBE0-D3(BJ) structures, with shared vibrational and spin–orbit terms. CCSD(T) is in a triple-zeta basis, with MP2's correction to quadruple zeta. A member may never have been made. The check that follows covers only the members that are marked as within it. On 20 measured enthalpies of splitting dimers (halides of Li, Na, K, Al, Ga, In, Sn and Fe, and Al2Me6), ωB97M-V is off by a mean of 5 kJ/mol (3.1%), and passes the marks that were set beforehand."], "members": [{"member": "AgH (Z = H)", "note": "The dimer is bridged by 1 H.", "ωB97M-V": 106.0, "PBE0-D3(BJ)": 105.4, "r²SCAN-D4": 112.8, "ωB97M(2)": 115.6, "CCSD(T)": 108.4}, {"member": "AgMe (Z = Me)", "note": "The dimer is bridged by 1 Me.", "ωB97M-V": 78.1, "PBE0-D3(BJ)": 74.1, "r²SCAN-D4": 85.6, "ωB97M(2)": 84.4, "CCSD(T)": 77.5}, {"member": "AgEt (Z = Et)", "note": "The dimer is bridged by 1 Et.", "ωB97M-V": 74.7, "PBE0-D3(BJ)": 70.0, "r²SCAN-D4": 81.1, "ωB97M(2)": 80.5, "CCSD(T)": 73.2}, {"member": "AgCl (Z = Cl)", "note": "The dimer is bridged by 2 Cl.", "ωB97M-V": 178.9, "PBE0-D3(BJ)": 173.2, "r²SCAN-D4": 184.5, "ωB97M(2)": 184.1, "CCSD(T)": 178.5}, {"member": "AgBr (Z = Br)", "note": "The dimer is bridged by 2 Br.", "ωB97M-V": 184.2, "PBE0-D3(BJ)": 180.4, "r²SCAN-D4": 190.2, "ωB97M(2)": 191.8, "CCSD(T)": 185.7}, {"member": "AgI (Z = I)", "note": "The dimer is bridged by 2 I.", "ωB97M-V": 191.9, "PBE0-D3(BJ)": 189.6, "r²SCAN-D4": 197.1, "ωB97M(2)": 200.7, "CCSD(T)": 193.2}, {"member": "Ag(NH2) (Z = NH2, amido)", "note": "The dimer is bridged by 2 NH2.", "ωB97M-V": 197.7, "PBE0-D3(BJ)": 180.2, "r²SCAN-D4": 179.6, "ωB97M(2)": 200.2, "CCSD(T)": 189.8}, {"member": "Ag(NMe2) (Z = NMe2, dimethylamido)", "note": "The dimer is bridged by 2 NMe2.", "ωB97M-V": 203.1, "PBE0-D3(BJ)": 183.8, "r²SCAN-D4": 181.9, "ωB97M(2)": 208.0, "CCSD(T)": 199.2}, {"member": "Ag(NEtMe) (Z = NEtMe, ethylmethylamido)", "note": "The dimer is bridged by 2 NEtMe.", "ωB97M-V": 210.1, "PBE0-D3(BJ)": 192.2, "r²SCAN-D4": 191.3, "ωB97M(2)": 215.3, "CCSD(T)": 207.4}, {"member": "Ag(NEt2) (Z = NEt2, diethylamido)", "note": "The dimer is bridged by 2 NEt2.", "ωB97M-V": 211.6, "PBE0-D3(BJ)": 193.7, "r²SCAN-D4": 192.7, "ωB97M(2)": 215.8, "CCSD(T)": 208.9}, {"member": "Ag(OH) (Z = OH, hydroxo)", "note": "The dimer is bridged by 2 OH.", "ωB97M-V": 179.0, "PBE0-D3(BJ)": 163.5, "r²SCAN-D4": 170.7, "ωB97M(2)": 179.3, "CCSD(T)": 174.4}, {"member": "Ag(OMe) (Z = OMe, methoxo)", "note": "The dimer is bridged by 2 OMe.", "ωB97M-V": 181.3, "PBE0-D3(BJ)": 162.9, "r²SCAN-D4": 164.8, "ωB97M(2)": 182.6, "CCSD(T)": 178.1}, {"member": "Ag(OEt) (Z = OEt, ethoxo)", "note": "The dimer is bridged by 2 OEt.", "ωB97M-V": 183.1, "PBE0-D3(BJ)": 166.2, "r²SCAN-D4": 170.3, "ωB97M(2)": 185.2, "CCSD(T)": 181.0}, {"member": "Ag(OtBu) (Z = OtBu, tert-butoxo)", "note": "The dimer is bridged by 2 OtBu.", "ωB97M-V": 191.1, "PBE0-D3(BJ)": 174.7, "r²SCAN-D4": 178.3, "ωB97M(2)": 191.7, "CCSD(T)": 187.0}, {"member": "Ag(Me-amd) (Z = Me-amd, N,N'-dimethylacetamidinato)", "note": "The dimer is bridged by 2 Me-amd. ωB97M-V's reaction energy is 34 kJ/mol below CCSD(T)'s 329 (both electronic), so the main value is unsure.", "ωB97M-V": 284.9, "PBE0-D3(BJ)": 300.0, "r²SCAN-D4": 324.9, "ωB97M(2)": 314.1, "CCSD(T)": 319.2}, {"member": "Ag(iPr-fmd) (Z = iPr-fmd, N,N'-diisopropylformamidinato)", "note": "The dimer is bridged by 2 iPr-fmd.", "ωB97M-V": 337.1, "PBE0-D3(BJ)": 355.1, "r²SCAN-D4": 380.4, "ωB97M(2)": 366.5}, {"member": "Ag(iPr-amd) (Z = iPr-amd, N,N'-diisopropylacetamidinato)", "note": "The dimer is bridged by 2 iPr-amd.", "ωB97M-V": 292.3, "PBE0-D3(BJ)": 306.1, "r²SCAN-D4": 333.8, "ωB97M(2)": 320.5}], "agreement": {"margin": 4.0, "all methods": {"on_each_member's_sign": {"agree": 17, "disagree": 0}, "on_each_pair's_order": {"agree": 110, "disagree": 10, "too_close_to_tell": 16}}, "PBE0-D3(BJ) against ωB97M-V": {"on_each_member's_sign": {"agree": 17, "disagree": 0}, "on_each_pair's_order": {"agree": 117, "disagree": 4, "too_close_to_tell": 15}, "mean_difference": -6.71, "mean_absolute_difference_as_percent_of_the_mean_size": 6.3, "mean_absolute_difference_in_changes_between_members_as_percent_of_their_mean_size": 18.7}, "r²SCAN-D4 against ωB97M-V": {"on_each_member's_sign": {"agree": 17, "disagree": 0}, "on_each_pair's_order": {"agree": 110, "disagree": 10, "too_close_to_tell": 16}, "mean_difference": 2.05, "mean_absolute_difference_as_percent_of_the_mean_size": 8.8, "mean_absolute_difference_in_changes_between_members_as_percent_of_their_mean_size": 32.0}, "ωB97M(2) against ωB97M-V": {"on_each_member's_sign": {"agree": 17, "disagree": 0}, "on_each_pair's_order": {"agree": 124, "disagree": 0, "too_close_to_tell": 12}, "mean_difference": 8.89, "mean_absolute_difference_as_percent_of_the_mean_size": 4.6, "mean_absolute_difference_in_changes_between_members_as_percent_of_their_mean_size": 13.2}, "CCSD(T) against ωB97M-V": {"on_each_member's_sign": {"agree": 15, "disagree": 0}, "on_each_pair's_order": {"agree": 92, "disagree": 0, "too_close_to_tell": 13}, "mean_difference": 0.387, "mean_absolute_difference_as_percent_of_the_mean_size": 2.8, "mean_absolute_difference_in_changes_between_members_as_percent_of_their_mean_size": 13.4}}}]}